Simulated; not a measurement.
{"formula": "ScCoAs", "space_group": "P-62m", "property": "altermagnetism and spin splitting", "method": {"name": "r²SCAN", "program": "dft", "known_error": "Its classing of a given order agreed with a second analysis for all 137 antiferromagnets in our tests, so it is as sure as the calculated order and structure."}, "notes": ["The remaining notes are on the crystal's structure and ground state.", "r²SCAN puts the magnetic metals Cr, Fe and Co too low in energy beside many of their compounds, so one that has been made can seem unstable, most of all where that element is among its competing phases.", "r²SCAN can give a metal moments that are too large, or that the real one lacks, and can choose the wrong order."], "values": {"is_altermagnet": false, "largest_spin_moment_within_a_sphere_μB": 1.25}, "structure": {"cell": {"a": 6.469, "c": 3.754}, "sites": [["Sc", "3f", 0.412, 0, 0], ["Co", "3g", 0.7569, 0, 0.5], ["As", "1a", 0, 0, 0], ["As", "2d", "1/3", "2/3", 0.5]], "relaxed_in": "r²SCAN", "starting_structure": "a calculated one from the Alexandria database"}, "ground_state": {"method": "r²SCAN", "program": "dft", "energy_above_hull_meV_per_atom": 123, "magnetic_order": "antiferromagnetic"}, "notes_on_the_results": {"notes": ["In the calculated order, spins are parallel out to 2.72 Å, and opposed in all of the Co–Co pairs at 3.75 Å and in none at 4.33 Å. The real crystal's pattern can be another.", "It isn't an altermagnet, since a translation takes one spin's atoms to the other's, which makes the two spins' bands the same at every k-point. None of the orders that were searched is one."]}}